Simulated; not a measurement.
{"formula": "ZrTiInAl", "space_group": "P4mm", "property": "plasma frequency and Fermi velocity", "method": {"name": "r²SCAN", "program": "Our DFT code and BoltzTraP2 26.3.1", "known_error": "In our tests on 28 metals, its plasma frequencies missed the measured ones by 13% in the median and were mostly too high, most of all in the magnets Fe and FeSn, at 1.7 and 2.6 times the measured."}, "notes": ["BoltzTraP2 interpolated the bands from 918 irreducible k-points. The sums over the Fermi surface are at 300 K, without spin–orbit coupling. The plasma frequency is Drude's, unscreened. All electrons are taken to have one mean free path λ, which isn't calculated. Correlations that make electrons heavier are left out.", "These are the figures of the magnetic order that is given, and can change much with that order."], "caution": "The crystal's structure or ground state is in some doubt; see the notes after the results.", "structure": {"cell": {"a": 2.99, "c": 8.518}, "sites": [["Zr", "1a", 0, 0, 0], ["Ti", "1a", 0, 0, 0.4616], ["In", "1b", 0.5, 0.5, 0.7184], ["Al", "1b", 0.5, 0.5, 0.2439]], "relaxed_in": "r²SCAN", "starting_structure": "a calculated one from the Alexandria database"}, "values": {"plasma_frequency_eV": 3.71, "rms_fermi_velocity_1e5_m_per_s": 3.63, "resistivity_times_mean_free_path_1e-16_ohm_m2": 14.7, "lowest_plasma_frequency_eV": 2.31, "highest_plasma_frequency_eV": 4.24, "resistivity_times_mean_free_path_along_best_axis_1e-16_ohm_m2": 11.2, "resistivity_times_mean_free_path_along_worst_axis_1e-16_ohm_m2": 39.7}, "ground_state": {"method": "r²SCAN", "program": "our DFT code", "energy_above_hull_meV_per_atom": 46, "magnetic_order": "antiferromagnetic", "kind_of_order_is_decided_in_this_method": false}, "repeats": [{"of": "a sum over the Fermi surface", "report": ["Fermi surface at 300 K, on the structure that our DFT code relaxed, by BoltzTraP2 on VASP's bands in r²SCAN without spin–orbit coupling.", "The plasma frequency is 4.18 eV in the ab plane and 2.34 along c, with a root mean square of 3.67. The root-mean-square velocity is 3.56 × 10⁵ m/s. On its own k-mesh and at 300 K, this sum has 0.77 states per eV and atom at the Fermi level.", "With one mean free path for all electrons, the resistivity times that path is 11.4 × 10⁻¹⁶ Ω m² in the ab plane and 39.2 along c, with a harmonic mean of 14.9.", "Each run chooses its own uniform k-mesh, which here has 3,888 points, so part of any difference from another run may be the mesh's."], "run_times": {"this_calculation": ["BoltzTraP2, band interpolation and Boltzmann transport, 3 runs (8 atoms, 10 bands): from 5 s (60 irreducible k-points) to 7 s (335 irreducible k-points) on 4 vCPUs, summing to 17 s."]}}], "notes_on_the_results": {"notes": ["The plasma frequency is 4.24 eV in the ab plane and 2.31 along c, with a root mean square of 3.71. On their own k-mesh, these sums have 0.76 states per eV and atom at the Fermi level.", "The resistivity times λ is 11.2 × 10⁻¹⁶ Ω m² in the ab plane and 39.7 along c, with a harmonic mean of 14.7.", "The remaining notes are on the crystal's structure and ground state.", "The magnetic order is undecided, since the lowest states are too close to rank with confidence. Only some starts reach its moments, and DFT often gives such a metal moments that the real one lacks, so this one's may not be real."]}, "run_times": {"this_property": ["Our DFT code, r²SCAN single point with band energies, 7 runs (8 atoms, 1,600 k-points, spin-polarised): from 21 s (bands at 60 k-points) to 51 s (bands at 918 k-points) on 16 vCPUs (AMD EPYC), summing to 4.0 min.", "BoltzTraP2, band interpolation and Boltzmann transport, 4 runs (8 atoms, 10 bands): from 6 s (60 irreducible k-points) to 10 s (918 irreducible k-points) on 4 vCPUs (Intel Xeon), summing to 30 s.", "Together these used 66 vCPU-minutes."]}}